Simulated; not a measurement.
{"formula": "TaVFe2", "space_group": "P4/mmm", "property": "electric field gradients and quadrupole couplings", "method": {"name": "r²SCAN", "program": "dft", "known_error": "In our tests on 74 crystals, none a known magnet or with a U, 83 quadrupole couplings lay typically 10% from the measured ones, but small ones can be far off, and in four salts with nearly degenerate d orbitals Fe's Mössbauer splittings were mostly 1.6 to 3 times too large."}, "notes": ["The gradients are for atoms at rest. Vzz is the tensor's principal value of largest size. A coupling is the size of eQVzz/h, for the isotope's tabulated quadrupole moment Q (Stone, IAEA, INDC(NDS)-0833, 2021).", "Spin–orbit coupling is left out, which can move the gradients at and beside Ta. In our tests it moved some heavy elements' by next to nothing, and Bi's in Bi₂Se₃ by over half.", "The gradients are those of the magnetic state, whose order, uneven filling of the orbitals or slight distortion can give a site a gradient or an asymmetry that the structure's symmetry forbids. Where it makes a site's atoms differ, the largest is given. An NQR line leaves out the hyperfine field of that order, which would split it.", "The remaining notes are on the crystal's structure and ground state.", "r²SCAN puts the magnetic metals Cr, Fe and Co too low in energy beside many of their compounds, so one that has been made can seem unstable, most of all where that element is among its competing phases.", "r²SCAN can give a metal moments that are too large, or that the real one lacks, and can choose the wrong order."], "caution": "Some of these results are doubtful; see the notes after them.", "structure": {"cell": {"a": 2.969, "c": 6.128}, "sites": [["Ta", "1a", 0, 0, 0], ["V", "1b", 0, 0, 0.5], ["Fe", "2h", 0.5, 0.5, 0.2702]], "relaxed_in": "r²SCAN", "starting_structure": "a calculated one from the Alexandria database"}, "values": {"sites": {"Ta": {"Vzz_1e21_V_per_m2": 2.75, "asymmetry": 0.0, "isotope": "181Ta", "quadrupole_coupling_size_MHz": 211, "highest_NQR_line_MHz": 45.1}, "V": {"Vzz_1e21_V_per_m2": -0.2, "asymmetry": 0.0, "Vzz_axis": "along c", "isotope": "51V", "quadrupole_coupling_size_MHz": 0.257, "highest_NQR_line_MHz": 0.055}, "Fe": {"Vzz_1e21_V_per_m2": -0.55, "asymmetry": 0.0}}}, "ground_state": {"method": "r²SCAN", "program": "dft", "energy_above_hull_meV_per_atom": 108, "magnetic_order": "ferrimagnetic"}, "notes_on_the_results": {"notes": ["By Löwdin's projections, V's d orbitals hold 3.93 electrons, and dxy + dx²−y² − (dxz + dyz)/2 − dz² is +0.01, with z along the axis of Vzz. These counts move charge from anions to cations, so they compare only between sites with like neighbours, and to about 0.03 electron. A positive imbalance makes Vzz more positive, but uneven p orbitals, which aren't counted, often outweigh it.", "At Ta and Fe, a coarser mesh of k-points may change the gradient by up to a quarter, or by 0.04 × 10²¹ V/m² where it is small."]}, "run_times": {"this_property": ["r²SCAN single point with electric field gradients, 2 runs (4 atoms, spin-polarised): 43 s (7,056 k-points) and 65 s (18,772 k-points) on 16 vCPUs.", "r²SCAN single point (4 atoms, 3,872 k-points, spin-polarised): 3.4 min on 4 vCPUs (Intel Xeon).", "Together these used 42 vCPU-minutes."]}}